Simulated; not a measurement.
{"formula": "Fe2RuGa", "space_group": "F-43m", "property": "orbital make-up of the electronic states", "method": {"name": "r²SCAN, with Löwdin's projections of the states", "program": "our DFT code", "known_error": "In our tests on 61 crystals, our DFT code and VASP agreed within 0.05 eV on a centre and 1 point on a share nine times in ten, but another choice of orbitals often changes a share by 10 to 60% of itself, and typically moves a centre by 0.1 eV, or by 0.3 for an early metal's d and 0.7 for a metal's p."}, "notes": ["Our DFT code projects the states on free atoms' orbitals, made orthogonal by Löwdin's method, and our own script averages over energy, so counts and shares are approximate.", "A shell's centre is the mean energy of the middle 80% of its filled states, over all its element's atoms, and its marks are the means around their 10% and 90% points. Its count includes its share of the bonds, so a formally empty shell has one too.", "Energies are from the Fermi level, and states are counted down to −12 eV, or −17 for Ga 4s and Ga 4p. A shell may have gaps between its marks, so its centre is a mean and needn't be a level. Weight in a distant band can pull a mark far out, and the centre too.", "Densities of states are of both spins, and are converged to about 5%, except beside narrow peaks and in dips. Those at the Fermi level are averaged over about 0.1 eV, so beside a steep edge they take in its tail.", "The rest of the states lies in shells that aren't named, such as most elements' outer s, or in no orbital, as between the atoms. Most metals' empty p shells aren't projected on, so their neighbours' counts and shares take in part of that weight.", "The remaining notes are on the crystal's structure and ground state.", "r²SCAN puts the magnetic metals Cr, Fe and Co too low in energy beside many of their compounds, so one that has been made can seem unstable, most of all where that element is among its competing phases.", "r²SCAN can give a metal moments that are too large, or that the real one lacks, and can choose the wrong order."], "values": {"filled_shells": {"Fe 3d": {"electrons_per_atom": 6.7, "centre_eV": -2.69, "lower_mark_eV": -4.6, "upper_mark_eV": -0.7}, "Ru 4d": {"electrons_per_atom": 7.5, "centre_eV": -2.52, "lower_mark_eV": -5.0, "upper_mark_eV": -0.7}, "Ga 4s": {"electrons_per_atom": 1.2, "centre_eV": -7.57, "lower_mark_eV": -9.2, "upper_mark_eV": -3.1}, "Ga 4p": {"electrons_per_atom": 2.6, "centre_eV": -3.81, "lower_mark_eV": -6.2, "upper_mark_eV": -1.2}}, "states_at_the_fermi_level_per_eV_per_atom": 0.57, "mean_states_per_eV_per_atom_in_ranges_from_the_fermi_level": {"−1.5 to 0 eV": 1.0, "−0.3 to 0 eV": 0.86, "0 to 0.3 eV": 0.56, "0 to 1.5 eV": 0.47}, "shares_at_the_fermi_level_percent": {"Fe 3d": 61, "Ru 4d": 25, "Ga 4p": 6, "Ga 4s": 1, "the rest": 7}, "states_at_the_fermi_level_per_eV_per_atom_of_its_element": {"Fe 3d": 0.7, "Ru 4d": 0.57, "Ga 4s": 0.017, "Ga 4p": 0.13}}, "structure": {"cell": {"a": 5.893}, "sites": [["Fe", "4a", 0, 0, 0], ["Fe", "4c", 0.25, 0.25, 0.25], ["Ru", "4b", 0.5, 0.5, 0.5], ["Ga", "4d", 0.75, 0.75, 0.75]], "relaxed_in": "r²SCAN", "starting_structure": "a calculated one from the Open Quantum Materials Database"}, "ground_state": {"method": "r²SCAN", "program": "our DFT code", "energy_above_hull_meV_per_atom": 43, "magnetic_order": "ferromagnetic"}, "repeats": [{"of": "the analysis of the shells", "report": ["Our own script projected VASP's r²SCAN states of our DFT code's structure on free atoms' orbitals, made orthogonal by Löwdin's method, so counts and shares are approximate.", "Filled states per atom, of the shells that this analysis covers, with their centre, and in brackets their mean energies around the 10% and the 90% mark: Fe 3d, 6.7 electrons at −2.69 eV (−4.61 to −0.67); Ru 4d, 7.6 electrons at −2.52 eV (−5.00 to −0.66); Ga 4s, 1.2 electrons at −7.57 eV (−9.19 to −3.05); Ga 4p, 2.6 electrons at −3.84 eV (−6.19 to −1.17).", "Energies are from the Fermi level, and states are counted down to −12 eV, or −17 for Ga 4s and Ga 4p. A shell may have gaps between its marks, and a little weight in a distant band can pull either one far out."]}, {"of": "the analysis of the Fermi level", "report": ["Our own script projected VASP's r²SCAN states of our DFT code's structure on free atoms' orbitals, made orthogonal by Löwdin's method, so counts and shares are approximate.", "States at the Fermi level, per eV and per atom of each element: Fe 3d 0.704, Ru 4d 0.579, Ga 4s 0.017 and Ga 4p 0.129. So the states there are 61% Fe 3d, 25% Ru 4d, 1% Ga 4s, 6% Ga 4p and 7% in other orbitals.", "All the states, of both spins, per eV and atom: 0.574 at the Fermi level. Below it they average 0.855 over 0.3 eV and 0.998 over 1.5 eV, and above it 0.559 and 0.470.", "Within 1.5 eV of the Fermi level, and averaged over about 0.1 eV, that density is highest (1.34) at −1.10 eV, and stays above half of that from −1.53 to −0.68 eV, which reaches beyond those 1.5 eV. It is lowest (0.24) at +1.10 eV."]}], "notes_on_the_results": {"notes": ["Within 1.5 eV of the Fermi level the density of states, per eV and atom and averaged over about 0.1 eV, is highest (1.34) at −1.10 eV. It stays above half of that from −1.53 to −0.68 eV, which reaches beyond those 1.5 eV. Within 1.5 eV of the Fermi level it is lowest (0.23) at +1.15 eV."]}, "run_times": {"this_property": ["Our DFT code, r²SCAN single point with density of states (4 atoms, 10×10×10 k-mesh, 19×19×19 k-mesh for the density of states, spin-polarised): 36 s on 4 vCPUs (AMD EPYC)."]}}